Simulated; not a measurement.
{"formula": "ZrMn12", "space_group": "C2", "property": "Bader charges", "method": {"name": "r²SCAN, with Bader's analysis of the density", "program": "our DFT code", "known_error": "In our tests on over 100 crystals, our DFT code's and VASP's mean charges of an element differed by 0.01 e in the median, and by about 0.3 e at most, in perchlorates, where our DFT code's match a calculation with all the electrons."}, "notes": ["Sites are numbered by element in the order of the structure's list, and are given only where an element's atoms differ by 0.05 e or more.", "A Bader charge is not an oxidation state: in a salt it's usually smaller, and in an alloy it also counts how the atoms share the space.", "Our own script averages the atoms' charges, and gives any maximum of the density on a bond between two like atoms of a non-metal or metalloid to those atoms.", "Electrons between the atoms, as in an electride, count as an atom's unless the density has a maximum there.", "The remaining notes are on the crystal's structure and ground state.", "A non-collinear magnetic order, of which none was calculated, may be lower.", "r²SCAN can give a metal moments that are too large, or that the real one lacks, and can choose the wrong order.", "r²SCAN's large moments on Mn made several metals' volumes over 5% too large in our tests."], "structure": {"cell": {"a": 12.445, "b": 4.936, "c": 8.86, "beta": 134.36}, "sites": [["Zr", "2a", 0, 0, 0], ["Mn", "4c", 0.0009, 0.5045, 0.2075], ["Mn", "4c", 0.0026, 0.0069, 0.3569], ["Mn", "4c", 0.1437, 0.5343, 0.6441], ["Mn", "4c", 0.2166, 0.5416, 0.2182], ["Mn", "4c", 0.2443, 0.8222, 0.9982], ["Mn", "4c", 0.2464, 0.7781, 0.4968]], "relaxed_in": "r²SCAN", "starting_structure": "a calculated one, made by putting other elements into a structure from the Materials Project or the Crystallography Open Database and relaxing it with the learned potential PET-OMat"}, "values": {"mean_charges_e": {"Zr": 1.44, "Mn": -0.12}, "charges_of_unlike_sites_e": {"Mn1": -0.16, "Mn2": 0.07, "Mn3": 0.08, "Mn4": -0.22, "Mn5": -0.27, "Mn6": -0.23}, "mean_basin_volumes_Å3": {"Zr": 16.2, "Mn": 14.9}}, "ground_state": {"method": "r²SCAN", "program": "our DFT code", "energy_above_hull_meV_per_atom": 52, "magnetic_order": "antiferromagnetic"}, "notes_on_the_results": {"notes": ["The remaining notes are on the crystal's structure and ground state.", "The crystal's relaxation began in space group I4/mmm with 13 atoms in the primitive cell, and didn't keep that symmetry."]}, "run_times": {"this_property": ["Our DFT code, r²SCAN single point with Bader charges (13 atoms, 500 k-points, spin-polarised): 3.2 min on 16 vCPUs (AMD EPYC)."]}}